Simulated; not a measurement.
{"formula": "Ac2CdCl8", "space_group": "C2/m", "property": "spin–orbit splittings at the band edges", "method": {"name": "r²SCAN with spin–orbit coupling", "program": "dft", "known_error": "In our tests on 11 semiconductors with no atom heavier than tellurium, r²SCAN's split-off energies were typically 5% under the measured ones (in Carrier and Wei, arXiv:cond-mat/0403409), while its gaps are usually too narrow, and its spin splittings have had only one test against measurement (Sakano et al., arXiv:1205.3005)."}, "notes": ["The bands, and so the gap, were made self-consistent with spin–orbit coupling, with no atom moved.", "The crystal has an inversion, which with time reversal keeps every level twofold, so no band's spins are split.", "Coordinates of k are in the reciprocal axes of the conventional cell.", "The remaining notes are on the crystal's structure and ground state.", "The gap of a halide in r²SCAN+rVV10 is typically 25 to 35% too narrow, by our tests."], "values": {"r²SCAN_gap_without_the_coupling_eV": 4.31, "r²SCAN_gap_with_the_coupling_eV": 4.31, "valence_top_at": "near k = (0, 0.21, 0)", "conduction_bottom_at": "Γ", "valence_spin_splitting_meV": 0, "valence_spin_splitting_coefficient_α_eV_Å": 0, "conduction_spin_splitting_meV": 0, "conduction_spin_splitting_coefficient_α_eV_Å": 0}, "structure": {"cell": {"a": 19.842, "b": 4.244, "c": 7.293, "beta": 91.07}, "sites": [["Cd", "2a", 0, 0, 0], ["Ac", "4i", 0.3428, 0, 0.6811], ["Cl", "4i", 0.101, 0, 0.5292], ["Cl", "4i", 0.1322, 0, 0.0236], ["Cl", "4i", 0.2661, 0, 0.3092], ["Cl", "4i", 0.4915, 0, 0.7726]], "relaxed_in": "r²SCAN+rVV10", "starting_structure": "a calculated one from the Alexandria database"}, "ground_state": {"method": "r²SCAN+rVV10", "program": "dft", "energy_above_hull_meV_per_atom": 78, "magnetic_order": "none"}, "notes_on_the_results": {"notes": ["Without the coupling, neither edge is a threefold level that lies clear of the other bands, so no split-off energy is given."]}, "run_times": {"this_property": ["r²SCAN single point, 2 runs (11 atoms): 13 s (36 k-points) and 30 s (120 k-points) on 4 vCPUs (Intel Xeon).", "r²SCAN single point with band energies (11 atoms, 36 k-points, bands at 85 k-points): 16 s on 16 vCPUs (Intel Xeon).", "r²SCAN single point with band energies (11 atoms, 36 k-points, bands at 13 k-points): 16 s on 4 vCPUs (Intel Xeon).", "r²SCAN+SOC single point with band energies (11 atoms, 36 k-points, with a search for the band edges over many further k-points): 6.5 min on 16 vCPUs (Intel Xeon).", "Together these used 1.9 vCPU-hours."]}}